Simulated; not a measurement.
{"formula": "Cs3AgMg2Br8", "space_group": "P-3m1", "property": "Bader charges", "method": {"name": "r²SCAN+rVV10, with Bader's analysis of the density", "program": "our DFT code", "known_error": "In our tests on over 100 crystals, our DFT code's and VASP's mean charges of an element differed by 0.01 e in the median, and by about 0.3 e at most, in perchlorates, where our DFT code's match a calculation with all the electrons."}, "notes": ["A Bader charge is not an oxidation state: in a salt it's usually smaller, and in an alloy it also counts how the atoms share the space.", "Our own script averages the atoms' charges, and gives any maximum of the density on a bond between two like atoms of a non-metal or metalloid to those atoms.", "The remaining notes are on the crystal's structure and ground state.", "r²SCAN+rVV10 puts Cu's and Ag's filled d levels too high, so such a compound's gap is typically 1 to 2 eV too narrow, and can close."], "values": {"mean_charges_e": {"Cs": 0.86, "Ag": 0.56, "Mg": 1.69, "Br": -0.82}, "mean_basin_volumes_Å3": {"Cs": 40.4, "Ag": 19.8, "Mg": 6.4, "Br": 43.7}}, "structure": {"cell": {"a": 7.634, "c": 9.975}, "sites": [["Cs", "1a", 0, 0, 0], ["Cs", "2d", "1/3", "2/3", 0.3815], ["Ag", "1b", 0, 0, 0.5], ["Mg", "2d", "1/3", "2/3", 0.7929], ["Br", "2d", "1/3", "2/3", 0.0364], ["Br", "6i", 0.163, 0.837, 0.6854]], "relaxed_in": "r²SCAN+rVV10", "starting_structure": "a calculated one from the Alexandria database"}, "ground_state": {"method": "r²SCAN+rVV10", "program": "our DFT code", "energy_above_hull_meV_per_atom": 59, "magnetic_order": "none"}, "run_times": {"this_property": ["Our DFT code, r²SCAN+rVV10 single point with Bader charges (14 atoms, 100 k-points): 93 s on 4 vCPUs (Intel Xeon)."]}}